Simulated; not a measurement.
{"what": "the C 1s and Si 2p XPS lines at a defect", "defect": "interstitial C", "place": "6.8 Å into the 4H-SiC from interface 1, the Si face, (0001), of 4H-SiC under SiO₂", "stack": "SiO₂ on the polar faces of 4H-SiC", "series": ["XPS lines: interstitial C in a stack of SiO₂ on the polar faces of 4H-SiC, by its depth at interface 1, the Si face, (0001), of 4H-SiC under SiO₂"], "model": "The clean cell has 282 atoms and is 11.1 × 11.1 Å in the plane. It repeats 15 Å of 4H-SiC and 11 Å of amorphous SiO₂, with no vacuum. In the plane the 4H-SiC has r²SCAN's lattice constant (a = 3.078 Å). The film is one small, fully bonded network of about 2.2 g/cm³, which stands in for the glass. Interface 1 has 11 Si–O bonds to the film, with one C adatom on three Si. Interface 2 has eight C–Si and three C–O bonds to the film. The cell is one of 48 networks that were annealed by switching bonds under a model of springs, with eight H atoms on chosen sorts of site. The learned potential PET-MAD relaxed the lowest, and r²SCAN chose among eight for a low energy, a clean gap, a small field in the channel and a usual density. The cell was aged until 47 anneals and pushes with PET-MAD proposed nothing that r²SCAN put 0.01 eV lower. r²SCAN then relaxed its atoms and its period. A real interface has many local structures, and this is only one.", "method": "XPS binding energies by ΔSCF in VASP 6.6.1, with plane waves to 420 eV and PAW potentials, in the screened hybrid HSE06, the meta-GGA r²SCAN and the GGA PBEsol, each self-consistent. A binding energy is the total energy with one core electron taken from one atom, less the ground state's, with the atoms held. The valence electrons relax about the hole. The hole is spherical and has no spin, and the other core electrons are frozen, so there are no multiplets, spin–orbit splittings, satellites or widths. The structures were relaxed beforehand in our DFT code's HSE06. The runs have the one k-point (¼, ¼, ¼). The electron leaves the cell, and the hole's periodic images are removed by this study's own solution of Komsa and Pasquarello's model, with the layers' calculated optical permittivities. That leaves a lone hole at its nearest interface, with the thick layer on each side going on for ever, and with any layer of under 8.5 Å between them as it is. No layer has free carriers. The defect has the lowest form that a search found near its site, from starts that were built by rule or proposed by learned potentials. It's named as it was built, and its bonds show what it became. Only a few of the added and near atoms have a hole. Most near ones were picked for a bond to an added atom or for the largest change of their potential in our DFT code, so they aren't typical. Each charge has the spin that a search for lower electronic states found in our DFT code, and keeps it with the hole. Of the charges that stayed at the defect, those given are up to three that HSE06 has lowest as the Fermi level crosses the gap of 4H-SiC, with the one at its top, and the neutral one of a bare O vacancy. None under −4 was tried, and those over +4 only for some impurities and added protons. The defect's own images are removed by that model too, with static permittivities, and its cell is lined up with the clean stack at the far atoms. The PAW files are C, H, O and Si_GW. VASP's warning from BRMIX comes once, as a charged cell's run starts from neutral atoms' densities, and is harmless there. Where mixing didn't settle, a run went on by direct minimisation, and any error from FEXCP is that first try's.", "known_errors": "Against measurements, this study's HSE06 values (r²SCAN's at metals) were off on average by 0.32 eV (28.4%) in 55 shifts of atoms at interfaces or defects (with the right sign in 50 of the 51 of 0.3 eV or more), 0.33 eV (12.1%) in 16 shifts between layers (with the right sign in 16 of the 16 of 0.3 eV or more) and 0.42 eV (42% of a typical shift of 1 eV) in 38 lines counted from another element's or from a metal's Fermi level. Our marks are 25% with nine right signs in ten for each of the first two groups, and 0.5 eV for the third. By those, the first misses. Without GeO₂'s values, whose miss led us to change Ge's PAW file, the first group was 0.29 eV (26.6%) off, and the first misses. 49 more measured values have no calculated one. A measured peak's assignment to a bonding is itself often inferred, and some were measured on another shell, as Ga's and Ge's 3d. Of the shifts in the first two groups, Si's 36 were 0.20 eV (10.8%) off. As a test of the frozen core, HSE06's shifts between gas molecules were set against all-electron ΔSCF in PySCF: C 1s was, on average over 6 shifts, 0.09 eV (2%) off, mostly too large; Si 2p was, on average over 5 shifts, 0.26 eV (12%) too large. In r²SCAN, a cell of twice the area moved six shifts in three clean stacks by up to 0.04 eV (4% of a shift of 1 eV), and a 4 × 4 mesh of k-points by up to 0.01. A shift between two layers includes this model's interface dipole. Its error can only be judged from the band offsets, which have the functional's own error too. In our DFT code's HSE06 its barrier for holes from 4H-SiC into amorphous SiO₂, at its (0001) face, is 0.64 eV (23%) under the median of 4 laboratories' measurements, which span 1.1 eV. Over this study's defects the size checks average 0.02, 0.03 and 0.07 eV at charges 0, ±1 and ±2 (about 9, 3 and 6% of the initial-state changes), though far-reaching forms have none. At ±3 and ±4, where few have one, the correction for the defect's images averages 0.4 eV (25%). No higher charge has one, so those are the least sure. ", "notes": ["The Fermi levels given are this cell's. With the changes of HSE06's energies in a cell of twice the area, another charge is the lowest over 10% of the gap.", "An unpaired electron splits the lines of the atoms that it lies on, and the values are of the mean.", "No value is given where it wasn't run, as r²SCAN's hole had drawn electrons into an empty level. That is so in HSE06 for C283 in charge +2 and C102 in charge +2.", "No value is given where the hole pulls an empty level under the filled ones, and draws electrons into it, which sudden photoemission need not do. That is so in r²SCAN and PBEsol for C283 in charge +2, C102 in charge +2 and C283 in charge +1, and in PBEsol for C102 in charge +1 and C102 in charge 0."], "conventions": "A shift is positive where the binding energy is higher, and counts from a layer's mean line in the clean stack: C 1s and Si 2p from that of the 4H-SiC. A mean line is that of the layer's regular inner atoms, with their mean initial state and the mean screening of up to three of them. A shift's initial-state part is that of the core's Kohn–Sham level in the ground state, and its final-state part is the rest, which comes from how the hole is screened. Each binding energy is calculated as a difference from the same line in a gas, and put on an absolute scale by the measured C 1s at 290.91 eV in CH₄ (as given in Huang, J. Chem. Theory Comput., 20, 7990, 2024) and Si 2p at 107.3 eV in SiH₄ (as given in Ozaki, arXiv:1607.05544, 2016). A shift uses no measured value. The valence edge of 4H-SiC is its bulk's, at the layer's middle in the clean stack, in each functional's own bands, and a crystal's includes spin–orbit coupling. Its distance from this cell's last filled level is our DFT code's, with r²SCAN's for PBEsol. A measurement from the Fermi level is higher by that level's height over the edge. An IAO charge is an atom's charge in our DFT code's intrinsic atomic orbitals, in HSE06, without the hole. Atoms keep their numbers in the clean stack. A depth counts from the plane that divides two layers, which an interface's own atoms can lie on either side of. Interface 1 is the Si face, (0001), of 4H-SiC under SiO₂. Interface 2 is the C face, (000-1), of 4H-SiC under SiO₂. Added atoms follow the last. A change is an atom's binding energy with the defect, less its own in the clean stack. Places in Å count from the defect's centre, with z across the layers. In the model of the images the defect is three Gaussian charges of either sign, at that centre and 4 Å above and below it, which add up to its own and are fitted to the far atoms' levels. A size check is what a cell of twice the area, relaxed again, would add to a line's initial-state part, going by the potential at that atom in our DFT code's HSE06. The values don't include it.", "mean_lines_of_the_clean_stack": [{"line": "Si 2p", "layer": "4H-SiC", "inner_atoms": 60, "of_which_a_hole_counts_in_the_mean": 1, "shift_eV": "the zero", "Si 2p binding energy from the valence edge of 4H-SiC, eV": {"HSE06": 99.22, "r²SCAN": 99.57, "PBEsol": 99.78}, "standard_deviation_of_their_initial_state_shifts_in_PBEsol_eV": 0.14, "slope_of_the_layer's_initial_state_shifts_along_z_in_PBEsol_eV_per_nm": -0.16, "part of the line that is screening by the other layers, in the continuum model, eV": 0.04}, {"line": "C 1s", "layer": "4H-SiC", "inner_atoms": 60, "of_which_a_hole_counts_in_the_mean": 1, "shift_eV": "the zero", "C 1s binding energy from the valence edge of 4H-SiC, eV": {"HSE06": 281.51, "r²SCAN": 281.81, "PBEsol": 282.26}, "standard_deviation_of_their_initial_state_shifts_in_PBEsol_eV": 0.1, "slope_of_the_layer's_initial_state_shifts_along_z_in_PBEsol_eV_per_nm": -0.16, "part of the line that is screening by the other layers, in the continuum model, eV": 0.04}, {"line": "Si 2p", "layer": "amorphous SiO₂", "inner_atoms": 13, "of_which_a_hole_counts_in_the_mean": 3, "shift_eV": {"HSE06": 2.51, "r²SCAN": 2.57}, "Si 2p binding energy from the valence edge of 4H-SiC, eV": {"HSE06": 101.73, "r²SCAN": 102.15, "PBEsol": 102.16}, "standard_deviation_of_their_initial_state_shifts_in_PBEsol_eV": 0.21, "slope_of_the_layer's_initial_state_shifts_along_z_in_PBEsol_eV_per_nm": 0.25, "part of the line that is screening by the other layers, in the continuum model, eV": -0.19}], "the_same_atoms_in_the_clean_stack": [{"atom": "C102", "place": "6.4 Å into the 4H-SiC from interface 1", "bonds_angstrom": {"Si116": 1.882, "Si117": 1.886, "Si110": 1.887, "Si87": 1.895}, "iao_charge": -1.05, "C 1s shift, eV": {"HSE06": 0.02, "r²SCAN": 0.02, "PBEsol": 0.02}, "parts_of_PBEsol's_shift_eV": {"initial_state": 0.04, "final_state": -0.02}}, {"atom": "Si116", "place": "5.8 Å into the 4H-SiC from interface 1", "bonds_angstrom": {"C102": 1.882, "C91": 1.885, "C131": 1.887, "C96": 1.888}, "iao_charge": 1.05, "Si 2p shift, eV": {"HSE06": -0.01, "r²SCAN": -0.02, "PBEsol": -0.01}, "parts_of_PBEsol's_shift_eV": {"initial_state": -0.02, "final_state": 0.01}}], "with_the_defect": [{"charge": "+2", "net_spin_moment_mu_B": 0, "Fermi levels at which our DFT code's HSE06 has it lowest of the charges that stayed at the defect, in eV over the valence edge of 4H-SiC where that layer comes nearest, in a gap of 3.13 eV": [0.0], "place": "6.8 Å into the 4H-SiC from interface 1", "new_bonds_angstrom": {"Si87–C283": 1.89, "C102–C283": 1.26, "Si116–C283": 1.92}, "broken_bonds_angstrom": {"Si87–C102": 2.72, "C102–Si116": 2.55}, "atoms_with_a_hole": [{"atom": "C283", "which": "added", "place": "6.8 Å into the 4H-SiC from interface 1", "bonds_angstrom": {"C102": 1.257, "Si87": 1.889, "Si116": 1.922}, "bond_angles_degrees": [105, 118, 137], "iao_charge": -0.27, "size_check_eV": 0.01}, {"atom": "C102", "which": "bonded to the added C", "place": "6.0 Å into the 4H-SiC from interface 1", "bonds_angstrom": {"C283": 1.257, "Si110": 1.889, "Si117": 1.895}, "bond_angles_degrees": [111, 113, 136], "iao_charge": -0.3, "size_check_eV": 0.03}, {"atom": "Si116", "which": "bonded to the added C", "place": "5.7 Å into the 4H-SiC from interface 1", "bonds_angstrom": {"C91": 1.838, "C96": 1.841, "C131": 1.855, "C283": 1.922}, "iao_charge": 1.11, "Si 2p shift, eV": {"HSE06": 1.42, "r²SCAN": 1.33, "PBEsol": 1.23}, "parts_of_PBEsol's_shift_eV": {"initial_state": 1.33, "final_state": -0.1}, "change_eV": {"HSE06": 1.43, "r²SCAN": 1.34, "PBEsol": 1.24}, "parts_of_PBEsol's_change_eV": {"initial_state": 1.35, "final_state": -0.11}, "size_check_eV": -0.01}], "near_atoms_angstrom": {"C283": [0.0, 0.0, 0.0], "C102": [0.92, 0.27, 0.82], "Si87": [0.39, 0.11, -1.84], "Si116": [-1.51, -0.45, 1.1], "Si117": [1.95, -1.26, 1.22], "Si110": [0.99, 2.11, 1.25], "C69": [0.0, -1.65, -2.17], "C62": [-0.88, 1.41, -2.17], "C91": [-2.58, 0.89, 0.42], "C96": [-2.14, 0.41], "C64": [2.15, 0.61, -2.11], "Si76": [-2.56, 0.87, -1.48], "Si81": [-2.12, -1.5], "C94": [-0.38, 3.08, 0.44], "C101": [1.31, -2.81, 0.42], "C131": [-1.24, -0.36, 2.93], "Si79": [-0.39, 3.1, -1.48]}, "PBEsol's initial-state changes of the near atoms' lines, with no hole, eV": {"C102 1s": 2.59, "Si87 2p": 1.14, "Si116 2p": 1.35, "Si117 2p": 1.24, "Si110 2p": 1.23, "C69 1s": 0.86, "C62 1s": 0.86, "C96 1s": 0.98, "C64 1s": 0.94, "Si76 2p": 0.76, "Si81 2p": 0.77, "C94 1s": 1.0, "C101 1s": 1.03, "C131 1s": 1.09, "Si79 2p": 0.76}}, {"charge": "+1", "net_spin_moment_mu_B": 1, "hirshfeld_spins_in_dft's_HSE06": {"C102": 0.29, "C283": 0.28}, "place": "6.8 Å into the 4H-SiC from interface 1", "new_bonds_angstrom": {"Si87–C283": 1.83, "C102–C283": 1.31, "Si116–C283": 1.84}, "broken_bonds_angstrom": {"Si87–C102": 2.69, "C102–Si116": 2.54}, "atoms_with_a_hole": [{"atom": "C283", "which": "added", "place": "6.8 Å into the 4H-SiC from interface 1", "bonds_angstrom": {"C102": 1.309, "Si87": 1.829, "Si116": 1.843}, "bond_angles_degrees": [106, 117, 137], "iao_charge": -0.44, "C 1s shift, eV": {"HSE06": 1.01}, "size_check_eV": 0.03}, {"atom": "C102", "which": "bonded to the added C", "place": "6.0 Å into the 4H-SiC from interface 1", "bonds_angstrom": {"C283": 1.309, "Si117": 1.83, "Si110": 1.833}, "bond_angles_degrees": [111, 111, 138], "iao_charge": -0.47, "C 1s shift, eV": {"HSE06": 1.03, "r²SCAN": 0.87}, "change_eV": {"HSE06": 1.01, "r²SCAN": 0.85}, "size_check_eV": 0.02}, {"atom": "Si116", "which": "bonded to the added C", "place": "5.8 Å into the 4H-SiC from interface 1", "bonds_angstrom": {"C91": 1.836, "C283": 1.843, "C96": 1.867, "C131": 1.878}, "iao_charge": 1.1, "Si 2p shift, eV": {"HSE06": 0.53, "r²SCAN": 0.48, "PBEsol": 0.45}, "parts_of_PBEsol's_shift_eV": {"initial_state": 0.54, "final_state": -0.09}, "change_eV": {"HSE06": 0.55, "r²SCAN": 0.5, "PBEsol": 0.46}, "parts_of_PBEsol's_change_eV": {"initial_state": 0.56, "final_state": -0.1}, "size_check_eV": -0.01}], "near_atoms_angstrom": {"C283": [0.0, 0.0, 0.0], "C102": [0.28, 0.84], "Si87": [0.41, 0.05, -1.78], "Si116": [-1.47, -0.39, 1.04], "Si117": [2.0, -1.2, 1.16], "Si110": [0.99, 2.06, 1.27], "C62": [-0.84, 1.38, -2.17], "C96": [-1.67, -2.13, 0.39], "C69": [0.02, -1.68, -2.22], "C91": [-2.6, 0.91, 0.41], "Si76": [-2.53, 0.87, -1.49], "C64": [2.17, 0.59, -2.11], "Si81": [-1.67, -2.12, -1.52], "C94": [-0.36, 3.07, 0.44], "C101": [1.35, -2.79, 0.39], "C131": [-1.22, -0.34, 2.9], "Si79": [-0.37, 3.07, -1.48]}, "PBEsol's initial-state changes of the near atoms' lines, with no hole, eV": {"C102 1s": 1.13, "Si87 2p": 0.4, "Si116 2p": 0.56, "Si117 2p": 0.48, "Si110 2p": 0.51, "C62 1s": 0.46, "C96 1s": 0.52, "C69 1s": 0.28, "C91 1s": 0.34, "Si76 2p": 0.4, "C64 1s": 0.56, "Si81 2p": 0.4, "C94 1s": 0.61, "C101 1s": 0.61, "C131 1s": 0.64, "Si79 2p": 0.43}}, {"charge": "0", "net_spin_moment_mu_B": 2, "hirshfeld_spins_in_dft's_HSE06": {"Si87": 0.1, "C102": 0.53, "Si116": 0.1, "Si117": 0.1, "C283": 0.57}, "place": "6.8 Å into the 4H-SiC from interface 1", "new_bonds_angstrom": {"Si87–C283": 1.77, "C102–C283": 1.37, "Si116–C283": 1.79}, "broken_bonds_angstrom": {"Si87–C102": 2.73, "C102–Si116": 2.48}, "atoms_with_a_hole": [{"atom": "C283", "which": "added", "place": "6.8 Å into the 4H-SiC from interface 1", "bonds_angstrom": {"C102": 1.371, "Si87": 1.772, "Si116": 1.795}, "bond_angles_degrees": [103, 120, 138], "iao_charge": -0.64, "C 1s shift, eV": {"HSE06": -0.39, "r²SCAN": -0.41, "PBEsol": -0.48}, "parts_of_PBEsol's_shift_eV": {"initial_state": -0.4, "final_state": -0.08}, "size_check_eV": 0.03}, {"atom": "C102", "which": "bonded to the added C", "place": "5.9 Å into the 4H-SiC from interface 1", "bonds_angstrom": {"C283": 1.371, "Si117": 1.782, "Si110": 1.784}, "bond_angles_degrees": [109, 110, 139], "iao_charge": -0.65, "C 1s shift, eV": {"HSE06": -0.32, "r²SCAN": -0.34}, "change_eV": {"HSE06": -0.34, "r²SCAN": -0.36}, "size_check_eV": 0.03}, {"atom": "Si116", "which": "bonded to the added C", "place": "5.8 Å into the 4H-SiC from interface 1", "bonds_angstrom": {"C283": 1.795, "C91": 1.86, "C96": 1.863, "C131": 1.9}, "iao_charge": 1.1, "Si 2p shift, eV": {"HSE06": -0.27, "r²SCAN": -0.28, "PBEsol": -0.25}, "parts_of_PBEsol's_shift_eV": {"initial_state": -0.2, "final_state": -0.05}, "change_eV": {"HSE06": -0.26, "r²SCAN": -0.26, "PBEsol": -0.24}, "parts_of_PBEsol's_change_eV": {"initial_state": -0.18, "final_state": -0.06}, "size_check_eV": -0.02}], "near_atoms_angstrom": {"C283": [0.0, 0.0, 0.0], "C102": [0.26, 0.94], "Si87": [0.39, 0.1, -1.73], "Si116": [-1.42, -0.43, 1.01], "Si110": [1.04, 2.02, 1.24], "Si117": [1.96, -1.19, 1.22], "C62": [-0.85, 1.4, -2.21], "C69": [0.03, -1.66, -2.2], "C91": [-2.58, 0.89, 0.42], "C96": [-1.69, -2.17, 0.41], "Si76": [-2.52, 0.87, -1.48], "C64": [2.17, 0.6, -2.1], "Si81": [-1.65, -2.12, -1.49], "C94": [-0.33, 3.05, 0.44], "C101": [1.35, -2.8, 0.42], "C131": [-1.2, -0.37, 2.9], "Si79": [-0.36, 3.07, -1.48]}, "PBEsol's initial-state changes of the near atoms' lines, with no hole, eV": {"C102 1s": -0.34, "Si87 2p": -0.37, "Si116 2p": -0.18, "Si110 2p": -0.27, "Si117 2p": -0.29, "C62 1s": -0.13, "C69 1s": -0.13, "C91 1s": -0.09, "C96 1s": -0.1, "Si76 2p": 0.03, "C64 1s": 0.17, "Si81 2p": 0.03, "C94 1s": 0.19, "C101 1s": 0.2, "C131 1s": 0.18, "Si79 2p": 0.06}}, {"charge": "−2", "net_spin_moment_mu_B": 0, "place": "6.6 Å into the 4H-SiC from interface 1", "new_bonds_angstrom": {"Si87–C283": 1.78, "C102–Si147": 1.89, "C102–C283": 1.47, "Si110–C283": 1.85, "Si116–C283": 1.81}, "broken_bonds_angstrom": {"Si87–C102": 2.88, "Si147–C162": 2.45}, "atoms_with_a_hole": [{"atom": "C283", "which": "added", "place": "6.6 Å into the 4H-SiC from interface 1", "bonds_angstrom": {"C102": 1.47, "Si87": 1.776, "Si116": 1.809, "Si110": 1.845}, "iao_charge": -0.9, "C 1s shift, eV": {"HSE06": -1.89, "r²SCAN": -1.82, "PBEsol": -1.67}, "parts_of_PBEsol's_shift_eV": {"initial_state": -1.67, "final_state": 0.0}, "size_check_eV": 0.02}, {"atom": "C102", "which": "bonded to the added C", "place": "5.5 Å into the 4H-SiC from interface 1", "bonds_angstrom": {"C283": 1.47, "Si117": 1.699, "Si147": 1.888, "Si110": 1.969}, "iao_charge": -0.98, "C 1s shift, eV": {"HSE06": -2.76, "r²SCAN": -2.66, "PBEsol": -2.45}, "parts_of_PBEsol's_shift_eV": {"initial_state": -2.24, "final_state": -0.21}, "change_eV": {"HSE06": -2.78, "r²SCAN": -2.69, "PBEsol": -2.47}, "parts_of_PBEsol's_change_eV": {"initial_state": -2.29, "final_state": -0.18}, "size_check_eV": 0.02}, {"atom": "Si116", "which": "bonded to the added C", "place": "5.8 Å into the 4H-SiC from interface 1", "bonds_angstrom": {"C283": 1.809, "C91": 1.882, "C96": 1.893, "C131": 1.898}, "iao_charge": 1.13, "Si 2p shift, eV": {"HSE06": -1.22, "r²SCAN": -1.2, "PBEsol": -1.13}, "parts_of_PBEsol's_shift_eV": {"initial_state": -1.09, "final_state": -0.04}, "change_eV": {"HSE06": -1.21, "r²SCAN": -1.18, "PBEsol": -1.12}, "parts_of_PBEsol's_change_eV": {"initial_state": -1.07, "final_state": -0.05}, "size_check_eV": 0.01}], "near_atoms_angstrom": {"C283": [0.0, 0.0, 0.0], "C102": [0.81, -0.54, 1.1], "Si87": [0.32, -0.26, -1.73], "Si116": [-1.42, -0.75, 0.83], "Si110": [0.77, 1.42, 0.9], "C62": [-0.95, -2.35], "C91": [-2.72, 0.47, 0.25], "C94": [-0.5, 2.73, 0.26], "Si117": [1.95, -1.8, 1.05], "Si147": [0.46, -0.4, 2.95], "C96": [-2.53, 0.24], "C69": [-0.03, -2.04, -2.29], "C64": [2.09, 0.15, -2.28], "C97": [2.49, 1.84, 0.21], "Si76": [-2.62, 0.44, -1.62], "Si79": [-0.48, 2.65, -1.63], "C131": [-1.39, -0.81, 2.73]}, "PBEsol's initial-state changes of the near atoms' lines, with no hole, eV": {"C102 1s": -2.29, "Si87 2p": -1.15, "Si116 2p": -1.07, "Si110 2p": -1.06, "C62 1s": -0.83, "C91 1s": -1.1, "C94 1s": -1.15, "Si117 2p": -1.87, "Si147 2p": -1.22, "C96 1s": -0.74, "C69 1s": -0.64, "C64 1s": -0.59, "C97 1s": -0.81, "Si76 2p": -0.67, "Si79 2p": -0.7, "C131 1s": -1.14}}], "agreement_of_the_functionals_on_the_changes": {"margin": 0.1, "all methods": {"on_each_atom's_sign": {"agree": 7, "disagree": 0}, "on_each_pair's_order": {"agree": 20, "disagree": 0, "too_close_to_tell": 1}}, "r²SCAN against HSE06": {"on_each_atom's_sign": {"agree": 7, "disagree": 0}, "on_each_pair's_order": {"agree": 20, "disagree": 0, "too_close_to_tell": 1}, "mean_difference": -0.0286, "mean_absolute_difference_as_percent_of_the_mean_size": 5.8, "mean_absolute_difference_in_changes_between_atoms_as_percent_of_their_mean_size": 5.8}, "PBEsol against HSE06": {"on_each_atom's_sign": {"agree": 5, "disagree": 0}, "on_each_pair's_order": {"agree": 10, "disagree": 0}, "mean_difference": 0.028, "mean_absolute_difference_as_percent_of_the_mean_size": 11.2, "mean_absolute_difference_in_changes_between_atoms_as_percent_of_their_mean_size": 11.6}}, "median minutes for one hole on 32 CPUs, with each functional starting from the last one's orbitals": {"PBEsol": 3.0, "r²SCAN": 4.2, "HSE06": 21.2}, "run_times": ["single points of the ground state in VASP, in PBEsol, then r²SCAN, then HSE06, 5 runs (282 to 283 atoms): 1,246 to 4,954 s each on 32 vCPUs (AMD EPYC, Intel Xeon).", "single points with a core hole in VASP, in PBEsol, then r²SCAN, then HSE06, 17 runs (282 to 283 atoms): 1,080 to 3,899 s each on 32 vCPUs (AMD EPYC, Intel Xeon).", "single points with a core hole in VASP, in PBEsol, then r²SCAN, 6 runs (283 atoms): 544 to 1,774 s each on 32 vCPUs (AMD EPYC, Intel Xeon)."]}